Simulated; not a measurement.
{"formula": "TiSn4O10", "space_group": "P-1", "property": "infrared spectrum", "method": {"name": "r²SCAN, from the harmonic vibrations at Γ and the Born charges", "program": "dft", "known_error": "In our tests of r²SCAN on 200 measured infrared and Raman lines of 41 crystals, half of the frequencies were within 1.6% and nine in ten within 7%, soft ones worst, but no intensity was compared with a measurement."}, "notes": ["By symmetry, the optical modes are 42Ag, seen in Raman spectra alone; and 45Au, seen in infrared spectra alone.", "Only a few kinds of bond are examined in naming a mode's motion, so it may also stretch others.", "The lines are at their harmonic, transverse frequencies. Stability away from Γ wasn't calculated. Intensities are areas, averaged over directions and for a mole of the formula as it's written. A relative one has the largest as 100, and is null where symmetry forbids the line. Only the main shares of the kinetic energy are given.", "The values leave out spin–orbit coupling.", "The remaining notes are on the crystal's structure and ground state.", "The gap in r²SCAN is typically 20 to 30% too narrow, by our tests."], "structure": {"cell": {"a": 4.732, "b": 5.679, "c": 13.373, "alpha": 78.88, "beta": 89.95, "gamma": 89.94}, "sites": [["Ti", "2i", 0, 0.3982, 0.8014], ["Sn", "1a", 0, 0, 0], ["Sn", "1e", 0.5, 0.5, 0], ["Sn", "2i", 0, 0.7963, 0.6016], ["Sn", "2i", 0.4977, 0.3003, 0.6025], ["Sn", "2i", 0.4998, 0.1015, 0.1995], ["O", "2i", 0.1895, 0.3236, 0.9343], ["O", "2i", 0.1914, 0.5253, 0.3325], ["O", "2i", 0.1911, 0.7026, 0.7435], ["O", "2i", 0.1907, 0.9063, 0.142], ["O", "2i", 0.1909, 0.1184, 0.5399], ["O", "2i", 0.2937, 0.2161, 0.7413], ["O", "2i", 0.2939, 0.4177, 0.1385], ["O", "2i", 0.3067, 0.6175, 0.5387], ["O", "2i", 0.3121, 0.0229, 0.3395], ["O", "2i", 0.3115, 0.8219, 0.9409]], "relaxed_in": "r²SCAN", "starting_structure": "a calculated one from the Materials Project"}, "values": {"infrared_active_lines": 45, "strongest_line_cm-1": 406, "its_intensity_km_per_mol": 4694, "total_intensity_km_per_mol": 15484, "highest_polar_longitudinal_frequency_cm-1": 770, "lines": [{"frequency_cm-1": 86, "symmetry": "Au", "relative_intensity": 0, "raman_active": false, "kinetic_energy": "Sn 83%, O 16%"}, {"frequency_cm-1": 89, "symmetry": "Ag", "relative_intensity": null, "raman_active": true, "kinetic_energy": "Sn 67%, O 17%, Ti 16%"}, {"frequency_cm-1": 100, "symmetry": "Au", "relative_intensity": 0, "raman_active": false, "kinetic_energy": "Sn 84%"}, {"frequency_cm-1": 103, "symmetry": "Ag", "relative_intensity": null, "raman_active": true, "kinetic_energy": "Sn 69%, Ti 16%, O 15%"}, {"frequency_cm-1": 122, "symmetry": "Au", "relative_intensity": 0, "raman_active": false, "kinetic_energy": "Sn 78%"}, {"frequency_cm-1": 124, "symmetry": "Ag", "relative_intensity": null, "raman_active": true, "kinetic_energy": "Sn 77%, O 16%"}, {"frequency_cm-1": 127, "symmetry": "Ag", "relative_intensity": null, "raman_active": true, "kinetic_energy": "O 92%"}, {"frequency_cm-1": 135, "symmetry": "Ag", "relative_intensity": null, "raman_active": true, "kinetic_energy": "Sn 83%"}, {"frequency_cm-1": 135, "symmetry": "Au", "relative_intensity": 0, "raman_active": false, "kinetic_energy": "Sn 77%, Ti 17%"}, {"frequency_cm-1": 148, "symmetry": "Au", "relative_intensity": 2, "raman_active": false, "kinetic_energy": "Sn 81%"}, {"frequency_cm-1": 157, "symmetry": "Au", "relative_intensity": 0, "raman_active": false, "kinetic_energy": "Sn 86%"}, {"frequency_cm-1": 161, "symmetry": "Ag", "relative_intensity": null, "raman_active": true, "kinetic_energy": "Sn 87%"}, {"frequency_cm-1": 171, "symmetry": "Ag", "relative_intensity": null, "raman_active": true, "kinetic_energy": "Sn 78%"}, {"frequency_cm-1": 171, "symmetry": "Au", "relative_intensity": 5, "raman_active": false, "kinetic_energy": "Sn 63%, Ti 27%"}, {"frequency_cm-1": 174, "symmetry": "Au", "relative_intensity": 0, "raman_active": false, "kinetic_energy": "O 66%, Sn 30%"}, {"frequency_cm-1": 174, "symmetry": "Ag", "relative_intensity": null, "raman_active": true, "kinetic_energy": "O 88%"}, {"frequency_cm-1": 184, "symmetry": "Au", "relative_intensity": 0, "raman_active": false, "kinetic_energy": "Sn 57%, O 39%"}, {"frequency_cm-1": 188, "symmetry": "Ag", "relative_intensity": null, "raman_active": true, "kinetic_energy": "Sn 78%, O 19%"}, {"frequency_cm-1": 200, "symmetry": "Au", "relative_intensity": 0, "raman_active": false, "kinetic_energy": "Sn 88%"}, {"frequency_cm-1": 233, "symmetry": "Au", "relative_intensity": 7, "raman_active": false, "kinetic_energy": "Sn 50%, O 49%"}, {"frequency_cm-1": 233, "symmetry": "Ag", "relative_intensity": null, "raman_active": true, "kinetic_energy": "Sn 51%, Ti 29%, O 20%"}, {"frequency_cm-1": 236, "symmetry": "Au", "relative_intensity": 8, "raman_active": false, "kinetic_energy": "O 91%"}, {"frequency_cm-1": 240, "symmetry": "Ag", "relative_intensity": null, "raman_active": true, "kinetic_energy": "O 95%"}, {"frequency_cm-1": 244, "symmetry": "Au", "relative_intensity": 28, "raman_active": false, "kinetic_energy": "O 71%, Sn 27%"}, {"frequency_cm-1": 250, "symmetry": "Au", "relative_intensity": 5, "raman_active": false, "kinetic_energy": "O 52%, Sn 46%"}, {"frequency_cm-1": 252, "symmetry": "Ag", "relative_intensity": null, "raman_active": true, "kinetic_energy": "O 89%"}, {"frequency_cm-1": 252, "symmetry": "Au", "relative_intensity": 15, "raman_active": false, "kinetic_energy": "O 77%, Sn 23%"}, {"frequency_cm-1": 257, "symmetry": "Ag", "relative_intensity": null, "raman_active": true, "kinetic_energy": "O 84%"}, {"frequency_cm-1": 260, "symmetry": "Au", "relative_intensity": 16, "raman_active": false, "kinetic_energy": "O 88%"}, {"frequency_cm-1": 266, "symmetry": "Ag", "relative_intensity": null, "raman_active": true, "kinetic_energy": "O 81%, Sn 16%"}, {"frequency_cm-1": 267, "symmetry": "Au", "relative_intensity": 0, "raman_active": false, "kinetic_energy": "Sn 57%, O 43%"}, {"frequency_cm-1": 275, "symmetry": "Au", "relative_intensity": 1, "raman_active": false, "kinetic_energy": "O 84%"}, {"frequency_cm-1": 281, "symmetry": "Ag", "relative_intensity": null, "raman_active": true, "kinetic_energy": "Sn 45%, Ti 33%, O 22%"}, {"frequency_cm-1": 287, "symmetry": "Ag", "relative_intensity": null, "raman_active": true, "kinetic_energy": "O 93%"}, {"frequency_cm-1": 293, "symmetry": "Au", "relative_intensity": 0, "raman_active": false, "kinetic_energy": "O 88%"}, {"frequency_cm-1": 294, "symmetry": "Ag", "relative_intensity": null, "raman_active": true, "kinetic_energy": "Ti 51%, Sn 37%"}, {"frequency_cm-1": 295, "symmetry": "Au", "relative_intensity": 3, "raman_active": false, "kinetic_energy": "O 67%, Sn 30%"}, {"frequency_cm-1": 301, "symmetry": "Au", "relative_intensity": 6, "raman_active": false, "kinetic_energy": "Sn 61%, O 30%"}, {"frequency_cm-1": 302, "symmetry": "Ag", "relative_intensity": null, "raman_active": true, "kinetic_energy": "O 92%"}, {"frequency_cm-1": 320, "symmetry": "Au", "relative_intensity": 2, "raman_active": false, "kinetic_energy": "Ti 46%, Sn 44%"}, {"frequency_cm-1": 326, "symmetry": "Ag", "relative_intensity": null, "raman_active": true, "kinetic_energy": "Sn 61%, Ti 24%, O 15%"}, {"frequency_cm-1": 339, "symmetry": "Au", "relative_intensity": 6, "raman_active": false, "kinetic_energy": "Sn 47%, Ti 44%"}, {"frequency_cm-1": 355, "symmetry": "Ag", "relative_intensity": null, "raman_active": true, "kinetic_energy": "Ti 39%, Sn 35%, O 25%"}, {"frequency_cm-1": 360, "symmetry": "Ag", "relative_intensity": null, "raman_active": true, "kinetic_energy": "O 77%"}, {"frequency_cm-1": 371, "symmetry": "Au", "relative_intensity": 3, "raman_active": false, "kinetic_energy": "Ti 41%, Sn 34%, O 25%"}, {"frequency_cm-1": 373, "symmetry": "Au", "relative_intensity": 0, "raman_active": false, "kinetic_energy": "O 90%"}, {"frequency_cm-1": 391, "symmetry": "Ag", "relative_intensity": null, "raman_active": true, "kinetic_energy": "O 100%"}, {"frequency_cm-1": 406, "symmetry": "Au", "relative_intensity": 100, "raman_active": false, "kinetic_energy": "O 71%, Ti 17%"}, {"frequency_cm-1": 409, "symmetry": "Ag", "relative_intensity": null, "raman_active": true, "kinetic_energy": "O 94%", "motion": "stretches Ti–O and Sn–O"}, {"frequency_cm-1": 428, "symmetry": "Ag", "relative_intensity": null, "raman_active": true, "kinetic_energy": "O 99%"}, {"frequency_cm-1": 449, "symmetry": "Au", "relative_intensity": 4, "raman_active": false, "kinetic_energy": "O 93%", "motion": "stretches Ti–O and Sn–O"}, {"frequency_cm-1": 466, "symmetry": "Ag", "relative_intensity": null, "raman_active": true, "kinetic_energy": "O 96%", "motion": "stretches Sn–O"}, {"frequency_cm-1": 472, "symmetry": "Au", "relative_intensity": 2, "raman_active": false, "kinetic_energy": "O 97%"}, {"frequency_cm-1": 474, "symmetry": "Ag", "relative_intensity": null, "raman_active": true, "kinetic_energy": "O 100%", "motion": "stretches Sn–O"}, {"frequency_cm-1": 481, "symmetry": "Au", "relative_intensity": 4, "raman_active": false, "kinetic_energy": "O 95%", "motion": "stretches Sn–O"}, {"frequency_cm-1": 484, "symmetry": "Ag", "relative_intensity": null, "raman_active": true, "kinetic_energy": "O 96%", "motion": "stretches Sn–O"}, {"frequency_cm-1": 491, "symmetry": "Au", "relative_intensity": 3, "raman_active": false, "kinetic_energy": "O 98%", "motion": "stretches Sn–O"}, {"frequency_cm-1": 493, "symmetry": "Ag", "relative_intensity": null, "raman_active": true, "kinetic_energy": "O 95%", "motion": "stretches Sn–O"}, {"frequency_cm-1": 510, "symmetry": "Au", "relative_intensity": 0, "raman_active": false, "kinetic_energy": "O 98%", "motion": "stretches Sn–O"}, {"frequency_cm-1": 512, "symmetry": "Ag", "relative_intensity": null, "raman_active": true, "kinetic_energy": "O 97%", "motion": "stretches Sn–O"}, {"frequency_cm-1": 517, "symmetry": "Ag", "relative_intensity": null, "raman_active": true, "kinetic_energy": "O 95%", "motion": "stretches Sn–O"}, {"frequency_cm-1": 518, "symmetry": "Au", "relative_intensity": 5, "raman_active": false, "kinetic_energy": "O 93%", "motion": "stretches Sn–O"}, {"frequency_cm-1": 532, "symmetry": "Ag", "relative_intensity": null, "raman_active": true, "kinetic_energy": "O 96%", "motion": "stretches Sn–O"}, {"frequency_cm-1": 536, "symmetry": "Au", "relative_intensity": 3, "raman_active": false, "kinetic_energy": "O 93%", "motion": "stretches Sn–O"}, {"frequency_cm-1": 542, "symmetry": "Au", "relative_intensity": 23, "raman_active": false, "kinetic_energy": "O 95%", "motion": "stretches Sn–O"}, {"frequency_cm-1": 549, "symmetry": "Ag", "relative_intensity": null, "raman_active": true, "kinetic_energy": "O 95%", "motion": "stretches Sn–O"}, {"frequency_cm-1": 558, "symmetry": "Au", "relative_intensity": 19, "raman_active": false, "kinetic_energy": "O 95%", "motion": "stretches Sn–O"}, {"frequency_cm-1": 566, "symmetry": "Ag", "relative_intensity": null, "raman_active": true, "kinetic_energy": "O 94%", "motion": "stretches Sn–O"}, {"frequency_cm-1": 568, "symmetry": "Au", "relative_intensity": 7, "raman_active": false, "kinetic_energy": "O 93%", "motion": "stretches Sn–O"}, {"frequency_cm-1": 571, "symmetry": "Au", "relative_intensity": 36, "raman_active": false, "kinetic_energy": "O 92%", "motion": "stretches Sn–O"}, {"frequency_cm-1": 601, "symmetry": "Ag", "relative_intensity": null, "raman_active": true, "kinetic_energy": "O 99%", "motion": "stretches Sn–O"}, {"frequency_cm-1": 607, "symmetry": "Au", "relative_intensity": 2, "raman_active": false, "kinetic_energy": "O 95%", "motion": "stretches Sn–O"}, {"frequency_cm-1": 625, "symmetry": "Ag", "relative_intensity": null, "raman_active": true, "kinetic_energy": "O 98%", "motion": "stretches Sn–O"}, {"frequency_cm-1": 633, "symmetry": "Au", "relative_intensity": 3, "raman_active": false, "kinetic_energy": "O 95%", "motion": "stretches Sn–O"}, {"frequency_cm-1": 635, "symmetry": "Ag", "relative_intensity": null, "raman_active": true, "kinetic_energy": "O 98%", "motion": "stretches Sn–O"}, {"frequency_cm-1": 636, "symmetry": "Au", "relative_intensity": 0, "raman_active": false, "kinetic_energy": "O 95%", "motion": "stretches Sn–O"}, {"frequency_cm-1": 654, "symmetry": "Au", "relative_intensity": 3, "raman_active": false, "kinetic_energy": "O 96%", "motion": "stretches Sn–O"}, {"frequency_cm-1": 659, "symmetry": "Ag", "relative_intensity": null, "raman_active": true, "kinetic_energy": "O 97%", "motion": "stretches Sn–O"}, {"frequency_cm-1": 666, "symmetry": "Au", "relative_intensity": 0, "raman_active": false, "kinetic_energy": "O 94%", "motion": "stretches Sn–O"}, {"frequency_cm-1": 690, "symmetry": "Ag", "relative_intensity": null, "raman_active": true, "kinetic_energy": "O 90%", "motion": "stretches Sn–O"}, {"frequency_cm-1": 707, "symmetry": "Au", "relative_intensity": 2, "raman_active": false, "kinetic_energy": "O 94%", "motion": "stretches Sn–O"}, {"frequency_cm-1": 709, "symmetry": "Ag", "relative_intensity": null, "raman_active": true, "kinetic_energy": "O 92%", "motion": "stretches Sn–O"}, {"frequency_cm-1": 715, "symmetry": "Au", "relative_intensity": 1, "raman_active": false, "kinetic_energy": "O 93%", "motion": "stretches Sn–O"}, {"frequency_cm-1": 721, "symmetry": "Ag", "relative_intensity": null, "raman_active": true, "kinetic_energy": "O 90%", "motion": "stretches Sn–O"}, {"frequency_cm-1": 755, "symmetry": "Au", "relative_intensity": 0, "raman_active": false, "kinetic_energy": "O 99%", "motion": "stretches Sn–O"}, {"frequency_cm-1": 755, "symmetry": "Ag", "relative_intensity": null, "raman_active": true, "kinetic_energy": "O 99%", "motion": "stretches Sn–O"}, {"frequency_cm-1": 770, "symmetry": "Ag", "relative_intensity": null, "raman_active": true, "kinetic_energy": "O 100%", "motion": "stretches Sn–O"}]}, "ground_state": {"method": "r²SCAN", "program": "dft", "energy_above_hull_meV_per_atom": 21, "magnetic_order": "none"}, "notes_on_the_results": {"notes": ["The Born charges, as means over directions and each element's atoms, are 5.74 for Ti, 4.44 for Sn and −2.35 for O. A line's dipole needn't follow from the mean Born charges, since their principal values run from 3.09 to 5.26 for Sn and from −3.92 to −1.34 for O."]}, "run_times": {"this_property": ["r²SCAN DFPT Γ-point phonons, permittivity and Born charges with their ground state (30 atoms, 50 k-points, further k-points of its own for the field's response): 8 s on one H100 GPU."]}}